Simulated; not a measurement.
{"formula": "Nd4InSbS9", "space_group": "P4_32_12", "property": "relaxed structure and ground state", "method": {"name": "r²SCAN", "program": "our DFT code", "in_general": "The crystal is relaxed with density functional theory in our DFT code, a plane-wave PAW code, using r²SCAN, a meta-GGA functional, with spin. DFT starts from a learned potential's guess (PET-MAD or PET-OMat) where that lies near the starting structure, and from the starting structure too where the guess goes far. A few collinear magnetic orders are tried wherever a moment survives, and the relaxation keeps the starting symmetry unless such an order lowers it. All this is at 0 K, for perfectly ordered crystals, without zero-point energy, spin–orbit coupling, a Hubbard U or long-range dispersion forces.", "caveats": ["Holding 4f in the core leaves false steps in formation energy. Beyond La's own error against measurement, our sesquioxides in plain r²SCAN are bound too weakly by 0.4 eV for each Pr, 0.25 for Nd and 0.1 for Sm, and too strongly by up to 0.1 for Tb to Er and 0.2 for Tm.", "The steps are smaller in alloys. The energy above competing phases mostly cancels these steps. A frozen 4f shell overstates the lanthanides' contraction. In our r²SCAN tests against measured cells, insulators' volumes were typically 2% too large with Pr or Nd and 1 to 2% too small with Dy to Tm, against 0.5% too large with Y, La or Lu.", "Our PAW files hold the 4f electrons of Nd in the core, as those of a trivalent ion, so its 4f moments and levels are left out unless a method treats that shell by name."]}, "notes": ["Nd is calculated as trivalent, with its 4f electrons held in the core, so their moment and levels are left out. Its PAW file is pslibrary's, regenerated by Quantum ESPRESSO 7.5's atomic code with an added f projector that was set by agreement with VASP.", "Holding 4f in the core leaves false steps in formation energy. Beyond La's own error against measurement, our sesquioxides in plain r²SCAN are bound too weakly by 0.4 eV for each Pr, 0.25 for Nd and 0.1 for Sm, and too strongly by up to 0.1 for Tb to Er and 0.2 for Tm. Gd's and Lu's, with 4f in the valence, are 0.15 and 0.2 too weak on that scale. The steps are smaller in alloys. The energy above competing phases mostly cancels these steps. A frozen 4f shell overstates the lanthanides' contraction. In our r²SCAN tests against measured cells, insulators' volumes were typically 2% too large with Pr or Nd and 1 to 2% too small with Dy to Tm, against 0.5% too large with Y, La or Lu."], "structure": {"cell": {"a": 10.209, "c": 28.038}, "sites": [["Nd", "8b", -0.0006, 0.2346, 0.3007], ["Nd", "8b", 0.0099, 0.3482, 0.4476], ["Nd", "8b", 0.057, 0.7262, 0.5934], ["Nd", "8b", 0.0599, 0.2748, 0.5892], ["In", "8b", 0.0118, 0.7951, 0.4537], ["Sb", "8b", 0.0093, 0.1368, 0.8065], ["S", "4a", 0.1949, 0.1949, 0], ["S", "4a", 0.8189, 0.8189, 0], ["S", "8b", -0.0017, 0.4968, 0.7821], ["S", "8b", 0.0048, 0.6013, 0.4016], ["S", "8b", 0.0042, 0.9854, 0.398], ["S", "8b", 0.0133, 0.1729, 0.7119], ["S", "8b", 0.0213, 0.812, 0.7], ["S", "8b", 0.1755, 0.7015, 0.8737], ["S", "8b", 0.1881, 0.2984, 0.3721], ["S", "8b", 0.1974, 0.7987, 0.9928]], "relaxed_in": "r²SCAN", "starting_structure": "a measured one from the Crystallography Open Database", "before_relaxation": {"space_group": "P4_32_12", "cell": {"a": 10.072, "c": 27.829}, "sites": [["Nd", "8b", 0.0016, 0.233, 0.3007], ["Nd", "8b", 0.0103, 0.3494, 0.4472], ["Nd", "8b", 0.0562, 0.7277, 0.5924], ["Nd", "8b", 0.0597, 0.2756, 0.5883], ["In", "8b", 0.013, 0.7957, 0.4531], ["Sb", "8b", 0.0092, 0.1414, 0.8054], ["S", "4a", 0.193, 0.193, 0], ["S", "4a", 0.8165, 0.8165, 0], ["S", "8b", 0.001, 0.4967, 0.7814], ["S", "8b", 0.0036, 0.6021, 0.401], ["S", "8b", 0.0047, 0.9904, 0.3989], ["S", "8b", 0.0099, 0.1771, 0.7112], ["S", "8b", 0.02, 0.812, 0.7003], ["S", "8b", 0.1766, 0.7015, 0.8736], ["S", "8b", 0.1899, 0.2981, 0.372], ["S", "8b", 0.1975, 0.7934, 0.9943]]}}, "values": {"volume_Å3_per_atom": 24.35, "density_g_per_cm3": 5.01, "formation_energy_eV_per_atom": -1.791, "band_gap_eV": 2.59, "least_direct_gap_eV": 2.59, "magnetic_order_without_4f_moments": "none"}, "measured": ["The calculation began from the structure of COD 4117408 (Zhao et al., Journal of the American Chemical Society, 2012, doi:10.1021/ja2109008)."], "notes_on_the_results": {"notes": ["Relaxed Nd₄InSbS₉: space group P4_32_12, 120 atoms in the primitive cell, 24.35 Å³ per atom, 5.01 g/cm³", "Neighbours: Nd1 has 8 S (6 at 2.79 to 2.90 and 2 at 3.49 to 3.53 Å) [1 more S at 3.73 Å]. Nd2 has 8 S (6 at 2.82 to 2.89 and 2 at 3.67 to 3.73 Å) [1 more S at 3.96 Å]. Nd3 has 8 S (7 at 2.82 to 3.14 and 1 at 3.76 Å). Nd4 has 7 S (6 at 2.81 to 2.95 and 1 at 3.63 Å) [1 more S at 3.84 Å]. In has 4 S at 2.45 to 2.49 Å [InS₄ tetrahedron, angles 105 to 114°]. Sb has 4 S at 2.44 to 2.86 Å [SbS₄, all to one side, with angles of 79 to 162°]. S1 has 2 In at 2.48 Å (110° apart) and 4 Nd (2 at 3.49 and 2 at 3.76 Å). S2 has 4 Nd (2 at 2.85 and 2 at 2.95 Å). S3 and S9 have 4 Nd at 2.79 to 2.94 Å. S4 has 1 In at 2.46 Å and 3 Nd (1 at 2.88, 1 at 2.89 and 1 at 2.90 Å). S5 has 1 In at 2.49 Å, 1 Sb at 2.86 Å and 2 Nd at 2.89 and 2.94 Å. S6 has 2 Sb at 2.47 and 2.68 Å and 3 Nd (1 at 2.89, 1 at 3.63 and 1 at 3.67 Å). S7 has 1 Sb at 2.44 Å and 3 Nd (1 at 2.87, 1 at 2.90 and 1 at 3.14 Å). S8 has 4 Nd (1 at 2.79, 2 at 2.82 and 1 at 2.85 Å). S10 has 1 In at 2.45 Å and 3 Nd (1 at 2.89, 1 at 2.94 and 1 at 3.53 Å). The shortest Nd–Sb distance is 3.80 Å, Sb–Sb 3.81 Å and Nd–In 4.00 Å.", "Formation energy: −1.791 eV per atom, from double hcp Nd (space group P6_3/mmc), tetragonal In (space group I4/mmm), rhombohedral Sb (space group R-3m) and orthorhombic S₈ (space group Fddd).", "Magnetism: no moments survive from a start with parallel spins. Nd's 4f moment is left out, since its 4f electrons are held in the core.", "Band gap (r²SCAN): 2.59 eV, direct, at Γ.", "Spin–orbit coupling: no result, so neither the bands nor the formation energy is corrected for it. The run didn't finish."], "on_the_method": {"caveats": ["Spin–orbit coupling: no result, so neither the bands nor the formation energy is corrected for it."]}}, "run_times": {"this_calculation": ["The learned potential PET-OMat, first guess at the structure, which DFT may not use (120 atoms): 18 s on 4 vCPUs (Intel Xeon).", "Our DFT code, r²SCAN single point, 2 runs (120 atoms): 3.6 min (16 k-points) and 5.8 min (9 k-points, spin-polarised) on 16 vCPUs (Intel Xeon).", "Our DFT code, r²SCAN relaxation (120 atoms, 9 k-points, 7 steps): 5.9 min on 16 vCPUs (Intel Xeon).", "Our DFT code, r²SCAN single point with band energies, 3 runs (120 atoms, 9 k-points): from 4.3 min (bands at 6 k-points) to 5.1 min (bands at 12 k-points) on 16 vCPUs (Intel Xeon), summing to 14 min."]}}